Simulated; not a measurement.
{"subject": "Si with Mn on 0.781% of the Si sites (3.9×10²⁰ cm⁻³)", "series": ["Dopants on 0.781% of the Si sites of Si (3.9×10²⁰ cm⁻³)", "Mn in Si"], "host": {"name": "Si", "space_group": "Fd-3m", "conventional_vectors_ang": {"a": [5.444, 0.0, 0.0], "b": [0.0, 5.444, 0.0], "c": [0.0, 0.0, 5.444]}, "about": "Its lattice was relaxed beforehand in our DFT code, with r²SCAN.", "conduction_edge_at": "0.83 of the way from Γ to X", "valence_edge_at": "Γ"}, "cell": {"about": "One neutral dopant in a periodic cell with the undoped lattice, so the dopants form an ordered array, all of them substitutional, with no pairs, clusters or compensating defects. It doesn't show whether so much can be dissolved, or how much of it would be active in a real sample. In particular, one neutral dopant can't form a negative DX centre by taking another's electron.", "formula": "Si127Mn", "nearest_dopants_apart_ang": 15.4, "vectors_ang": [[0.0, 10.889, 10.889], [10.889, 0.0, 10.889], [10.889, 10.889, 0.0]]}, "structure": {"method": "r²SCAN in VASP 6.6.1 (our patched build), on a k-mesh of 3×3×3, through Γ, with our own optimiser. PBEsol first relaxed 7 starts with no symmetry in a cell of 64 atoms: the dopant on its site, with its neighbours moved out or in, with a bond broken in either of two ways, and shaken. r²SCAN then relaxed the lowest few there, each with the symmetry that it nearly had, and the best once more with no symmetry and a bond stretched. The lowest, and up to three others that might be lower at this concentration, were then relaxed in this cell. A form with less symmetry is taken only if it's lower by about 0.03 eV. In r²SCAN, a dopant whose valence differs from the replaced atom's began with a moment, and unless one is given lost it, or was lower without it. A hybrid's own relaxation, which wasn't run, might trap a carrier that this leaves free.", "known_error": "The search can miss a lower form for a dopant with two or more spare electrons. ", "site": "Si site, beside 4 Si", "point_group": "-43m", "keeps_the_site's_symmetry": true, "dopant's_move_ang": 0.0, "bonds_ang": ["Si 2.416", "Si 2.416", "Si 2.416", "Si 2.416"], "moment_bohr_magnetons": 3.0, "the_replaced_atom's_bonds_ang": ["Si 2.357", "Si 2.357", "Si 2.357", "Si 2.357"], "atoms_near_the_dopant_ang": ["Mn 0.000 0.000 0.000", "Si -1.395 1.395 1.395", "Si 1.395 -1.395 1.395", "Si -1.395 -1.395 -1.395", "Si 1.395 1.395 -1.395", "Si 2.728 2.728 0.001", "Si -2.727 -2.727 0.001", "Si 2.728 0.001 2.727", "Si -0.001 -2.727 2.727", "Si -2.727 0.001 -2.727", "Si -0.001 2.728 -2.728", "Si 0.001 2.727 2.727", "Si -2.727 -0.001 2.727", "Si -2.728 2.728 -0.001", "Si 0.001 -2.727 -2.727", "Si 2.728 -0.001 -2.728", "Si 2.728 -2.727 -0.001"]}, "lattice_strain": {"method": "r²SCAN in VASP 6.6.1 (our patched build): the doped cell's stress, less the undoped cell's and corrected for the plane waves' cutoff and the forces left on its atoms, over the host's stiffness. This is the strain that would free the cell, to first order, averaged over the dopant's orientations. It includes the free carriers' own effect. The bands below are at the undoped lattice, and the gap's further change is the undoped host's under this strain, in r²SCAN.", "known_error": "Against measured lattices, for 17 dopants in Si, Ge, diamond, GaAs, GaSb and two oxides, the median error in the strain over the dopants' density was 0.25 Å³, or 9%, with every sign right, which passed our check. In those oxides, Nb's in SrTiO₃ was 1% too large, and Sn's in In₂O₃ 37% too small. It has no layered host.", "mean_linear_strain_percent": 0.044, "linear_strain_over_the_dopants'_density_ang3": 1.15, "gap's_further_change_eV": 0.002}, "bands": {"method": "Each method is a self-consistent run in VASP 6.6.1 (our patched build) on the structure above, with a Gaussian smearing of 0.08 eV and no spin–orbit coupling. Our own script unfolds its orbitals by projecting them on the host's Bloch states. A doped cell's band edge is where most of the weight of the host's edge state has gone, so the dopant's own states may lie in the gap beyond it. Where the dopant splits degenerate states, an edge or valley is the mean of those that fold onto one k-point of the cell. Changes are from the same cell with no dopant, and an edge's own shift is against the mean potential at the cores of the host's atoms beyond the dopant's neighbours. A share on an atom is that of the weight within all the atoms' spheres. Carriers count as free where over half of their orbital (or 35%, if that gives a whole number of them) lies on the host's few states nearest the edge, or nearly all on its nearest dozen, and the edge itself holds some. Two filled orbitals that share one such state evenly count as one. The plane waves reach 430 eV, with the PAW files Mn_pv and Si_GW. The array folds host states near the conduction edge onto each other, and the dopant's self-consistent potential mixes them. The scattering potential is the root-mean-square matrix element between those that first become nearly level, about 0.04 eV from the edge and 0.58 Å⁻¹ apart, times the cell's volume. Where a second band is nearly level at the same wavevector, the mean includes the element with it too, which may be zero by symmetry. In the Born approximation the rate of scattering between them goes as its square. It isn't a mobility, and says nothing of scattering between other states. It's left out where the dopant mixes them strongly with further levels. Levels are from the doped cell's valence edge, and their ranges are over the k-points that were run. The dopant's own are the states with over a quarter of their weight on it, within the energies that were looked at. For these levels, an edge that isn't well defined is taken as the undoped cell's, aligned by the potential at the cores, or, in a cell with no free carriers or partly filled band, as its lowest empty level, if that is higher.", "known_error": "Which of a dopant's carriers are bound, and its own levels, weren't checked against measurements, and one dopant in a cell can't be a mixture of charge states. Mo on 6.25% of In₂O₃'s In sites has no free electrons here in HSE06, though measured Mo-doped films have 2 to 5×10²⁰ cm⁻³. In our tests on F in ZnO and Al in Si, a cutoff of 620 eV with finer grids moved the meta-GGAs' change of gap, Fermi level and mass by at most 1%. For Al in 54 atoms of Si, a finer k-mesh moved HSE06's by 3%, 1% and under 1%. The array's shape matters. For 147 dopants in two shapes of cell, scaled to one concentration, r²SCAN's change of gap differed by a median of 0.012 eV (28% of it), and for one in ten by over 0.04 eV, or more than its own size. ", "r²SCAN, a meta-GGA": {"k_mesh": "3×3×3, through Γ", "spin": "It was started with a moment, and the array's moments are all parallel. An edge's level is the two spins' mean.", "outcome": "It gives no free carriers to the host's bands. The Fermi level lies in a partly filled band of the dopant's own making.", "moment_bohr_magnetons": {"cell": 3.0, "in_the_dopant's_sphere": 3.52, "in_its_neighbours'": -0.31}, "undoped_gap_eV": 0.779, "conduction_edge": {"shift_eV": 0.026, "weight_kept_percent": 94, "on_the_dopant_percent": 5.5, "minority_spin_over_majority_eV": -0.046}, "valence_edge": {"note": "It isn't well defined, since the dopant spreads its weight over levels that lie well apart.", "split_in_the_majority_spin_between": [{"shift_eV": -0.142, "weight_percent": 74}, {"shift_eV": 0.668, "weight_percent": 24}]}, "conduction_band_at_the_level_that_one_electron_for_each_dopant_would_reach": {"slope_over_the_undoped_band's": 0.98, "at_each_pair_of_k_points": [1.02, 0.98, 0.98, 0.97], "with_only_the_seven_nearest_put_down_to_the_array": 0.98, "with_the_array's_own_slowing": 0.95, "weight_kept_percent": 94, "on_the_dopant_percent": 5.9, "mostly_in_its_shell": "d", "on_the_replaced_atom_when_undoped_percent": 0.8}, "scattering_potential_for_electrons_eV_ang3": 19.0, "impurity_bands_in_the_gap": [{"spin": "majority", "mean_eV": 0.19, "range_eV": [0.01, 0.67], "filled_percent": 91, "on_the_dopant_percent": 32, "on_its_neighbours_percent": 26, "can_hold_electrons": 1}, {"spin": "majority", "mean_eV": 0.49, "range_eV": [0.31, 0.67], "filled_percent": 5, "on_the_dopant_percent": 27, "on_its_neighbours_percent": 26, "can_hold_electrons": 2}], "dopant's_own_levels": [{"shell": "d", "lies": "in the gap", "spin": "majority", "mean_eV": 0.3, "range_eV": [0.16, 0.67], "filled_percent": 54, "on_the_dopant_percent": 30}, {"shell": "d", "lies": "in the gap", "spin": "majority", "mean_eV": 0.54, "range_eV": [0.49, 0.67], "filled_percent": 0, "on_the_dopant_percent": 26}, {"shell": "d", "lies": "in the conduction band", "spin": "minority", "mean_eV": 1.65, "range_eV": [1.24, 2.34], "filled_percent": 0, "on_the_dopant_percent": 41}], "energies_looked_at_eV": [-1.1, 2.7]}, "TASK, a meta-GGA made for band gaps": {"k_mesh": "3×3×3, through Γ", "spin": "It was started with a moment, and the array's moments are all parallel. An edge's level is the two spins' mean.", "outcome": "The dopant mixes so strongly with the host's valence band that its holes are neither clearly free nor clearly bound, so they are given no number, Fermi level or mass.", "moment_bohr_magnetons": {"cell": 3.0, "in_the_dopant's_sphere": 3.78, "in_its_neighbours'": -0.42}, "undoped_gap_eV": 1.024, "conduction_edge": {"shift_eV": 0.033, "weight_kept_percent": 97, "on_the_dopant_percent": 3.2, "minority_spin_over_majority_eV": -0.033}, "valence_edge": {"note": "It isn't well defined, since the dopant spreads its weight over levels that lie well apart.", "split_in_the_majority_spin_between": [{"shift_eV": -0.184, "weight_percent": 67}, {"shift_eV": 0.606, "weight_percent": 31}]}, "impurity_bands_in_the_gap": [{"spin": "majority", "mean_eV": 0.1, "range_eV": [-0.04, 0.61], "filled_percent": 92, "on_the_dopant_percent": 29, "on_its_neighbours_percent": 28, "can_hold_electrons": 1}, {"spin": "majority", "mean_eV": 0.42, "range_eV": [0.23, 0.61], "filled_percent": 4, "on_the_dopant_percent": 24, "on_its_neighbours_percent": 26, "can_hold_electrons": 2}], "dopant's_own_levels": [{"shell": "d", "lies": "in the gap", "spin": "majority", "mean_eV": 0.13, "range_eV": [0.07, 0.23], "filled_percent": 73, "on_the_dopant_percent": 28}, {"shell": "d", "lies": "in the conduction band", "spin": "minority", "mean_eV": 2.12, "range_eV": [1.62, 2.71], "filled_percent": 0, "on_the_dopant_percent": 37}], "energies_looked_at_eV": [-0.9, 2.9]}, "LAK, a meta-GGA made for gaps and bonding": {"k_mesh": "3×3×3, through Γ", "spin": "It was started with a moment, and the array's moments are all parallel. An edge's level is the two spins' mean.", "outcome": "It gives no free carriers to the host's bands. The Fermi level lies in a partly filled band of the dopant's own making.", "moment_bohr_magnetons": {"cell": 3.0, "in_the_dopant's_sphere": 3.57, "in_its_neighbours'": -0.35}, "undoped_gap_eV": 1.136, "conduction_edge": {"shift_eV": 0.021, "weight_kept_percent": 93, "on_the_dopant_percent": 6.3, "minority_spin_over_majority_eV": -0.049}, "valence_edge": {"note": "It isn't well defined, since the dopant spreads its weight over levels that lie well apart.", "split_in_the_majority_spin_between": [{"shift_eV": -0.133, "weight_percent": 77}, {"shift_eV": 0.755, "weight_percent": 21}]}, "conduction_band_at_the_level_that_one_electron_for_each_dopant_would_reach": {"slope_over_the_undoped_band's": 0.98, "at_each_pair_of_k_points": [1.03, 0.97, 0.97, 0.97], "with_only_the_seven_nearest_put_down_to_the_array": 0.98, "with_the_array's_own_slowing": 0.95, "weight_kept_percent": 93, "on_the_dopant_percent": 7.0, "mostly_in_its_shell": "d", "on_the_replaced_atom_when_undoped_percent": 0.8}, "scattering_potential_for_electrons_eV_ang3": 22.0, "impurity_bands_in_the_gap": [{"spin": "majority", "mean_eV": 0.5, "range_eV": [0.16, 0.76], "filled_percent": 33, "on_the_dopant_percent": 31, "on_its_neighbours_percent": 28, "can_hold_electrons": 3}], "dopant's_own_levels": [{"shell": "d", "lies": "in the gap", "spin": "majority", "mean_eV": 0.42, "range_eV": [0.28, 0.76], "filled_percent": 53, "on_the_dopant_percent": 32}, {"shell": "d", "lies": "in the gap", "spin": "majority", "mean_eV": 0.64, "range_eV": [0.6, 0.76], "filled_percent": 0, "on_the_dopant_percent": 29}, {"shell": "d", "lies": "in the conduction band", "spin": "minority", "mean_eV": 1.86, "range_eV": [1.22, 2.26], "filled_percent": 0, "on_the_dopant_percent": 43}], "energies_looked_at_eV": [-1.1, 3.0]}, "no_result": {"HSE06": "It wasn't run in this cell."}, "agreement": "The methods that give one agree on the number of free carriers."}, "run_times": ["PBEsol relaxation of a doped cell in VASP, 7 runs (64 atoms): 356 to 2,639 s each on 8 vCPUs (AMD EPYC, Intel Xeon).", "r²SCAN relaxation of a doped cell in VASP, 3 runs (64 atoms): 482 to 1,237 s each on 16 vCPUs (AMD EPYC).", "r²SCAN relaxation of a doped cell in VASP, 2 runs (64 to 128 atoms): 2,005 to 2,104 s each on 32 vCPUs (AMD EPYC, Intel Xeon).", "r²SCAN bands of the doped cell in VASP (128 atoms): 2,941 s on 32 vCPUs (Intel Xeon).", "r²SCAN bands of the undoped cell in VASP (128 atoms): 1,404 s on 32 vCPUs (AMD EPYC).", "TASK bands of the doped cell in VASP (128 atoms): 5,358 s on 32 vCPUs (AMD EPYC).", "TASK bands of the undoped cell in VASP (128 atoms): 1,457 s on 32 vCPUs (Intel Xeon).", "LAK bands of the doped cell in VASP (128 atoms): 2,805 s on 32 vCPUs (Intel Xeon).", "LAK bands of the undoped cell in VASP (128 atoms): 1,332 s on 32 vCPUs (Intel Xeon).", "r²SCAN stress of the doped cell in VASP (128 atoms): 5,185 s on 32 vCPUs (Intel Xeon).", "r²SCAN stress of the undoped cell in VASP (128 atoms): 1,191 s on 32 vCPUs (AMD EPYC)."]}